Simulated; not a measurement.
{"formula": "Ge4Se3S", "space_group": "P-1", "property": "a dopant's or impurity's charge states, levels and formation energy", "of": {"defect": "Nb on Ge's site", "site": ["Ge", "2i", 0.2418, 0.616, 0.6208]}, "series": ["Guests on Ge's site in Ge4Se3S (P-1)", "Nb on Ge's site in different crystals"], "results": {"r²SCAN+rVV10": {"method": {"name": "r²SCAN+rVV10 supercell at one k-point, searched from several starting structures in PBEsol, corrected for its size, and set against HSE06's band edges, with the energies of the states that are stable or nearly so from a larger supercell of 144 atoms at four k-points", "program": "VASP 6.6.1 for the supercells and the alignment of the band edges, and our DFT code for the host's permittivities, gap in HSE06 and competing phases, with our own scripts for the search, the relaxations and the size correction", "known_error": "As it's run here, against 33 measured levels of 4d and 5d metals on a site (21 in Si or Ge), this method was 0.18 eV off on average, or 14% of the gap (35% at worst), and mostly too high, where guessing mid-gap is 26% off. Any that it didn't find in the gap (5) count as at its edge. That passed our mark. The tests of the method as it's run here weren't blind: the calculation, and our rules for which values count, were refined after results on those cases had been seen, though nothing was fitted to them. Formation energies were checked only for 8 interstitial 3d metals in Si, and were 0.43 eV (16%) from measured ones on average, and mostly too low.", "formation_energies": "They are VASP's, all shifted by under 0.01 eV, which is our DFT code's difference from it on single points at a charge of 0, each with its own elements. That is because VASP's PAW files here are lighter."}, "values": {"host_band_gap_in_HSE06_eV": 1.46, "stable_charges": [2, 1, 0, -1, -2], "transition_levels": [{"charges": "+2/+1", "above_valence_band_eV": 0.09, "below_conduction_band_eV": 1.36}, {"charges": "+1/0", "above_valence_band_eV": 0.55, "below_conduction_band_eV": 0.91}, {"charges": "0/-1", "above_valence_band_eV": 1.12, "below_conduction_band_eV": 0.33}, {"charges": "-1/-2", "above_valence_band_eV": 1.36, "below_conduction_band_eV": 0.1}], "formation_energy_with_fermi_level_at_valence_band_top_eV": {"+3": 2.06, "+2": 1.85, "+1": 1.94, "0": 2.49, "-1": 3.62, "-2": 4.97, "-3": 6.6}, "formation_energy_with_fermi_level_in_mid_gap_eV": 2.49, "growth_for_these_energies": {"favours_the_defect": "most", "chemical_potentials_from_elements_at_0_K_eV": {"Nb": -2.6, "Ge": 0.0}, "in_equilibrium_with": ["the phases into which the crystal would decompose, in its place", "elemental Ge", "solid GeS₂ from the Materials Project", "solid GeNb₃S₆ from the Materials Project"]}, "unpaired_electrons": {"+2": 1, "+1": 2, "0": 3, "-1": 2, "-2": 1}, "capture_of_a_carrier": {"check_of_the_relaxation_energy": {"method": "r²SCAN+rVV10 in VASP, on its own structures, corrected for each cell's size", "in_the_first_supercell_at_one_k_point_eV": 0.49, "in_144_atoms_with_four_k_points_eV": 0.49}, "charge_before": 1, "captures": "electron", "zero_phonon_line_eV": 0.91, "relaxation_energy_eV": 0.49, "mean_phonon_energy_meV": null, "huang_rhys_factor": null, "classical_barrier_to_nonradiative_capture_eV": 0.09, "emission_peak_if_radiative_eV": 0.42, "emission_width_at_300_K_eV": null}}, "bader_charges": {"method": "Bader's partition of r²SCAN+rVV10's density in our DFT code, on VASP's structures and spins, in units of e. They are usually much smaller than formal charges.", "by_the_cell's_charge": {"+2": {"guest": 1.6, "atom_that_it_replaces": 0.74, "nearest_neighbours": [{"element": "Ge", "count": 1, "mean_charge": 0.68, "in_the_perfect_crystal": 0.74}, {"element": "Se", "count": 4, "mean_charge": -0.7, "in_the_perfect_crystal": -0.68}, {"element": "S", "count": 1, "mean_charge": -0.85, "in_the_perfect_crystal": -0.86}]}, "+1": {"guest": 1.44, "atom_that_it_replaces": 0.74, "nearest_neighbours": [{"element": "Ge", "count": 2, "mean_charge": 0.65, "in_the_perfect_crystal": 0.74}, {"element": "Se", "count": 4, "mean_charge": -0.72, "in_the_perfect_crystal": -0.68}, {"element": "S", "count": 1, "mean_charge": -0.91, "in_the_perfect_crystal": -0.86}]}, "0": {"guest": 1.26, "atom_that_it_replaces": 0.74, "nearest_neighbours": [{"element": "Ge", "count": 2, "mean_charge": 0.61, "in_the_perfect_crystal": 0.74}, {"element": "Se", "count": 3, "mean_charge": -0.76, "in_the_perfect_crystal": -0.68}, {"element": "S", "count": 1, "mean_charge": -0.94, "in_the_perfect_crystal": -0.86}]}, "−1": {"guest": 1.21, "atom_that_it_replaces": 0.74, "nearest_neighbours": [{"element": "Ge", "count": 2, "mean_charge": 0.49, "in_the_perfect_crystal": 0.74}, {"element": "Se", "count": 3, "mean_charge": -0.77, "in_the_perfect_crystal": -0.68}, {"element": "S", "count": 1, "mean_charge": -0.95, "in_the_perfect_crystal": -0.86}]}, "−2": {"guest": 1.16, "atom_that_it_replaces": 0.74, "nearest_neighbours": [{"element": "Ge", "count": 2, "mean_charge": 0.38, "in_the_perfect_crystal": 0.74}, {"element": "Se", "count": 3, "mean_charge": -0.77, "in_the_perfect_crystal": -0.68}, {"element": "S", "count": 1, "mean_charge": -0.96, "in_the_perfect_crystal": -0.86}]}}}, "second_code": {"method": "Our DFT code repeated the stable states in r²SCAN+rVV10 as single points on VASP's structures and spins, with its own PAW files and its own energies of the elements. It then searched each for a lower electronic state, with the spin free and the atoms held. The structures, the band edges, any change in a larger supercell and any hydrogen-like estimate are taken from the first calculation, so those aren't checked.", "levels_above_valence_band": {"(+2/+1)": {"VASP_eV": 0.09, "dft_eV": 0.08, "difference_as_percent_of_the_gap": -0.8}, "(+1/0)": {"VASP_eV": 0.55, "dft_eV": 0.54, "difference_as_percent_of_the_gap": -0.3}, "(0/−1)": {"VASP_eV": 1.12, "dft_eV": 1.14, "difference_as_percent_of_the_gap": 1.2}, "(−1/−2)": {"VASP_eV": 1.36, "dft_eV": 1.37, "difference_as_percent_of_the_gap": 1.0}}, "formation_energy_from_the_elements_in_mid_gap": {"VASP_eV": -0.1, "dft_eV": -0.11, "difference_as_percent": -2.9}, "search_by_charge": {"+2": "It found no state more than 0.05 eV lower.", "+1": "It found no state more than 0.05 eV lower.", "0": "It found no state more than 0.05 eV lower.", "−1": "It found no state more than 0.05 eV lower.", "−2": "It found no state more than 0.05 eV lower."}}}, "HSE06": {"method": {"name": "HSE06 supercell at one k-point, with the atoms relaxed from where r²SCAN+rVV10 left them after a search in PBEsol, and corrected for its size, with r²SCAN+rVV10's changes of energy in a larger supercell of 144 atoms at four k-points", "program": "Our DFT code, after the semilocal runs in VASP 6.6.1, with our own scripts for the search, the relaxations and the size correction", "known_error": "As it's run here, against 33 measured levels of 4d and 5d metals on a site (21 in Si or Ge), this method was 0.12 eV off on average, or 10% of the gap (32% at worst), and mostly too high, where guessing mid-gap is 26% off. Any that it didn't find in the gap (6) count as at its edge. That passed our mark. The tests of the method as it's run here weren't blind: the calculation, and our rules for which values count, were refined after results on those cases had been seen, though nothing was fitted to them."}, "values": {"host_band_gap_eV": 1.47, "stable_charges": [2, 1, 0, -1], "transition_levels": [{"charges": "+2/+1", "above_valence_band_eV": 0.05, "below_conduction_band_eV": 1.42}, {"charges": "+1/0", "above_valence_band_eV": 0.58, "below_conduction_band_eV": 0.88}, {"charges": "0/-1", "above_valence_band_eV": 1.26, "below_conduction_band_eV": 0.21}]}}, "DD-RSH-CAM": {"method": {"name": "DD-RSH-CAM supercell at one k-point, with the atoms relaxed from where r²SCAN+rVV10 left them after a search in PBEsol, and corrected for its size, with r²SCAN+rVV10's changes of energy in a larger supercell of 144 atoms at four k-points", "program": "Our DFT code, after the semilocal runs in VASP 6.6.1, with our own scripts for the search, the relaxations and the size correction", "known_error": "As it's run here, against 31 measured levels of 4d and 5d metals on a site (21 in Si or Ge), this method was 0.17 eV off on average, or 13% of the gap (32% at worst), and mostly too high, where guessing mid-gap is 25% off. Any that it didn't find in the gap (6) count as at its edge. That passed our mark. It gave no value for 2 more. The tests of the method as it's run here weren't blind: the calculation, and our rules for which values count, were refined after results on those cases had been seen, though nothing was fitted to them."}, "values": {"host_band_gap_eV": 1.41, "stable_charges": [2, 1, 0, -1], "transition_levels": [{"charges": "+2/+1", "above_valence_band_eV": 0.02, "below_conduction_band_eV": 1.39}, {"charges": "+1/0", "above_valence_band_eV": 0.57, "below_conduction_band_eV": 0.84}, {"charges": "0/-1", "above_valence_band_eV": 1.24, "below_conduction_band_eV": 0.17}], "capture_of_a_carrier": {"check_of_the_relaxation_energy": {"method": "r²SCAN+rVV10 in VASP, on its own structures, corrected for each cell's size", "in_the_first_supercell_at_one_k_point_eV": 0.49, "in_144_atoms_with_four_k_points_eV": 0.49}, "charge_before": 1, "captures": "electron", "zero_phonon_line_eV": 0.84, "relaxation_energy_eV": 0.52, "mean_phonon_energy_meV": null, "huang_rhys_factor": null, "classical_barrier_to_nonradiative_capture_eV": 0.05, "emission_peak_if_radiative_eV": null, "emission_width_at_300_K_eV": null}}}}, "formation_energy_from_the_elements_in_mid_gap": {"about": "The guest comes from its element at 0 K, and any atom that it replaces returns to its own, so no compound limits their chemical potentials. The Fermi level is in the middle of HSE06's gap, and each method has its own lowest charge there. The elements have r²SCAN's structures and magnetic orders in each method, but for weak moments and moves worth under 0.05 eV, and any change that r²SCAN found in a larger supercell is added in each. Unless it's noted otherwise, the r²SCAN and rev-vdW-DF2 values are VASP's, shifted by our DFT code's difference from it on single points in r²SCAN. The HSE06 value comes from the same code and supercells as its levels, with no dispersion forces. The rev-vdW-DF2 value comes from single points in VASP on r²SCAN's structures and spins, at each charge within 0.5 eV of the lowest in r²SCAN. HSE06's and rev-vdW-DF2's formation energies haven't been checked against measurements. The charge in mid-gap is 0 in r²SCAN+rVV10, 0 in HSE06, +1 in rev-vdW-DF2. HSE06's value rests on elemental Nb, and a hybrid is poorly suited to a metal with partly filled d bands.", "r²SCAN+rVV10": {"program": "VASP, shifted towards our DFT code", "charge": 0, "energy_eV": -0.11}, "HSE06": {"program": "our DFT code", "charge": 0, "energy_eV": -0.25, "by_charge_with_fermi_level_at_valence_band_top_eV": {"+2": -0.88, "+1": -0.83, "0": -0.25, "−1": 1.01}}, "rev-vdW-DF2": {"program": "VASP, shifted towards our DFT code", "charge": 1, "energy_eV": 0.72}, "agreement": {"on_the_sign": "they disagree", "spread_eV": 0.97, "spread_as_percent_of_the_mean_size": 269}}, "explaining_quantities": {"about": "These are for the first supercell, and the charges that came out stable, except those whose energy is only an estimate. Each functional relaxes from the last one's structure, and stops once it's predicted to gain under 8 meV more (16 in r²SCAN, after its first step), so distances may be a few hundredths of an Å off its own minimum, or still the last one's. One k-point can split bonds that should be equal, by as much as 6% for a soft centre in a narrow gap, and so a splitting of that size doesn't show a real distortion. A guest's move off its site may be false too. Orbitals are Kohn–Sham ones at the supercell's one k-point, which misses the band edges, and count from that functional's own valence-band top with no correction for the cell's charge, so they aren't transition levels. The nearest atoms needn't all be bonded.", "host_band_edges_on_r²SCAN+rVV10's_structure_with_the_mean_potentials_aligned": {"r²SCAN+rVV10": {"valence_band_top_eV": 0.0, "conduction_band_bottom_eV": 1.1}, "HSE06": {"valence_band_top_eV": -0.16, "conduction_band_bottom_eV": 1.3}}, "host_static_permittivity_in_r²SCAN_principal_values": [17.0, 17.6, 21.9], "r²SCAN+rVV10": {"moments_and_shares": "within VASP's atomic spheres", "nearest_atoms_of_the_replaced_atom_Å": {"S": [2.44], "Se": [2.57, 2.59]}, "by_charge": {"+2": {"nearest_atoms_Å": {"S": [2.39], "Se": [2.7, 2.7, 2.83, 2.95], "Ge": [2.89]}, "guest_off_its_site_Å": 0.48, "largest_move_of_a_host_atom_Å": 0.39, "the_cell's_moment_μB": 1, "moment_on_the_guest_μB": 0.76, "highest_filled_orbital": {"eV": -0.18, "percent_on_the_guest": 22}, "lowest_empty_orbital": {"eV": 0.34, "percent_on_the_guest": 66}}, "+1": {"nearest_atoms_Å": {"S": [2.51], "Se": [2.72, 2.73, 2.78, 3.05], "Ge": [2.86, 3.03]}, "guest_off_its_site_Å": 0.54, "largest_move_of_a_host_atom_Å": 0.38, "the_cell's_moment_μB": 2, "moment_on_the_guest_μB": 1.37, "highest_filled_orbital": {"eV": 0.03, "percent_on_the_guest": 63}, "lowest_empty_orbital": {"eV": 0.91, "percent_on_the_guest": 46}}, "0": {"nearest_atoms_Å": {"S": [2.54], "Se": [2.66, 2.67, 2.78], "Ge": [2.86, 2.88]}, "guest_off_its_site_Å": 0.75, "largest_move_of_a_host_atom_Å": 0.57, "the_cell's_moment_μB": 3, "moment_on_the_guest_μB": 1.74, "highest_filled_orbital": {"eV": 0.28, "percent_on_the_guest": 54}, "lowest_empty_orbital": {"eV": 1.17, "percent_on_the_guest": 16}}, "-1": {"nearest_atoms_Å": {"S": [2.54], "Se": [2.65, 2.67, 2.79], "Ge": [2.67, 2.71]}, "guest_off_its_site_Å": 0.78, "largest_move_of_a_host_atom_Å": 0.57, "the_cell's_moment_μB": 2, "moment_on_the_guest_μB": 1.36, "highest_filled_orbital": {"eV": 0.56, "percent_on_the_guest": 25}, "lowest_empty_orbital": {"eV": 1.17, "percent_on_the_guest": 17}}, "-2": {"nearest_atoms_Å": {"S": [2.53], "Ge": [2.56, 2.61], "Se": [2.62, 2.64, 2.78]}, "guest_off_its_site_Å": 0.82, "largest_move_of_a_host_atom_Å": 0.62, "the_cell's_moment_μB": 1, "moment_on_the_guest_μB": 0.77, "highest_filled_orbital": {"eV": 0.76, "percent_on_the_guest": 43}, "lowest_empty_orbital": {"eV": 1.26, "percent_on_the_guest": 17}}}}, "HSE06": {"moments_and_shares": "Hirshfeld's and Voronoi's, in our DFT code", "nearest_atoms_of_the_replaced_atom_Å": {"S": [2.43], "Se": [2.57, 2.57]}, "by_charge": {"+2": {"nearest_atoms_Å": {"S": [2.38], "Se": [2.65, 2.67, 2.8, 2.93], "Ge": [2.88]}, "guest_off_its_site_Å": 0.48, "largest_move_of_a_host_atom_Å": 0.41, "the_cell's_moment_μB": 1, "moment_on_the_guest_μB": 0.85, "highest_filled_orbital": {"eV": -0.22, "percent_on_the_guest": 6}, "lowest_empty_orbital": {"eV": 0.81, "percent_on_the_guest": 52}}, "+1": {"nearest_atoms_Å": {"S": [2.5], "Se": [2.69, 2.71, 2.77, 3.05], "Ge": [2.88, 3.05]}, "guest_off_its_site_Å": 0.53, "largest_move_of_a_host_atom_Å": 0.4, "the_cell's_moment_μB": 2, "moment_on_the_guest_μB": 1.6, "highest_filled_orbital": {"eV": -0.12, "percent_on_the_guest": 36}, "lowest_empty_orbital": {"eV": 1.37, "percent_on_the_guest": 30}}, "0": {"nearest_atoms_Å": {"S": [2.53], "Se": [2.64, 2.67, 2.76], "Ge": [2.86, 2.88]}, "guest_off_its_site_Å": 0.75, "largest_move_of_a_host_atom_Å": 0.57, "the_cell's_moment_μB": 3, "moment_on_the_guest_μB": 2.12, "highest_filled_orbital": {"eV": 0.23, "percent_on_the_guest": 40}, "lowest_empty_orbital": {"eV": 1.58, "percent_on_the_guest": 8}}, "-1": {"nearest_atoms_Å": {"S": [2.53], "Se": [2.64, 2.66, 2.77], "Ge": [2.68, 2.7]}, "guest_off_its_site_Å": 0.79, "largest_move_of_a_host_atom_Å": 0.6, "the_cell's_moment_μB": 2, "moment_on_the_guest_μB": 1.67, "highest_filled_orbital": {"eV": 0.66, "percent_on_the_guest": 18}, "lowest_empty_orbital": {"eV": 1.58, "percent_on_the_guest": 7}}}}, "DD-RSH-CAM": {"moments_and_shares": "Hirshfeld's and Voronoi's, in our DFT code", "nearest_atoms_of_the_replaced_atom_Å": {"S": [2.43], "Se": [2.57, 2.58]}, "by_charge": {"+2": {"nearest_atoms_Å": {"S": [2.38], "Se": [2.65, 2.67, 2.8, 2.93], "Ge": [2.89]}, "guest_off_its_site_Å": 0.47, "largest_move_of_a_host_atom_Å": 0.41, "the_cell's_moment_μB": 1, "moment_on_the_guest_μB": 0.87, "highest_filled_orbital": {"eV": -0.21, "percent_on_the_guest": 4}, "lowest_empty_orbital": {"eV": 0.8, "percent_on_the_guest": 50}}, "+1": {"nearest_atoms_Å": {"S": [2.49], "Se": [2.7, 2.7, 2.77, 3.05], "Ge": [2.88, 3.04]}, "guest_off_its_site_Å": 0.52, "largest_move_of_a_host_atom_Å": 0.4, "the_cell's_moment_μB": 2, "moment_on_the_guest_μB": 1.61, "highest_filled_orbital": {"eV": -0.16, "percent_on_the_guest": 19}, "lowest_empty_orbital": {"eV": 1.35, "percent_on_the_guest": 28}}, "0": {"nearest_atoms_Å": {"S": [2.53], "Se": [2.64, 2.67, 2.76], "Ge": [2.87, 2.89]}, "guest_off_its_site_Å": 0.74, "largest_move_of_a_host_atom_Å": 0.57, "the_cell's_moment_μB": 3, "moment_on_the_guest_μB": 2.12, "highest_filled_orbital": {"eV": 0.19, "percent_on_the_guest": 38}, "lowest_empty_orbital": {"eV": 1.53, "percent_on_the_guest": 8}}, "-1": {"nearest_atoms_Å": {"S": [2.53], "Se": [2.63, 2.66, 2.77], "Ge": [2.7, 2.72]}, "guest_off_its_site_Å": 0.77, "largest_move_of_a_host_atom_Å": 0.59, "the_cell's_moment_μB": 2, "moment_on_the_guest_μB": 1.69, "highest_filled_orbital": {"eV": 0.66, "percent_on_the_guest": 17}, "lowest_empty_orbital": {"eV": 1.54, "percent_on_the_guest": 7}}}}}, "structure": {"host": {"relaxed_in": "r²SCAN+rVV10", "relaxed_by": "our DFT code", "cell": {"a": 5.879, "b": 5.879, "c": 11.485, "alpha": 101.76, "beta": 102.22, "gamma": 100.71}, "sites": [["Ge", "2i", 0.1277, 0.246, 0.1248], ["Ge", "2i", 0.2418, 0.616, 0.6208], ["Ge", "2i", 0.2437, 0.8702, 0.3798], ["Ge", "2i", 0.3627, 0.2547, 0.8678], ["Se", "2i", 0.2075, 0.697, 0.1512], ["Se", "2i", 0.2975, 0.8064, 0.8498], ["Se", "2i", 0.3033, 0.2989, 0.3545], ["S", "2i", 0.1889, 0.2112, 0.6502]], "starting_structure": "an ordered model of a disordered alloy, made by putting other elements into a structure from the Materials Project or the Crystallography Open Database and relaxing it with the learned potential PET-OMat"}, "defect_in_r²SCAN+rVV10": {"supercell_vectors_Å": [[-11.759, 0.017, -0.021], [3.539, -2.952, -10.849], [-3.71, -11.548, 0.007]], "the_16_nearest_atoms_from_the_guest_by_charge_Å": {"+2": [["S", 0.05, -2.3, 0.68], ["Se", -0.13, 0.5, 2.65], ["Se", 2.57, 0.55, 0.6], ["Se", 1.47, -0.96, -2.22], ["Ge", -1.82, -0.39, -2.21], ["Se", -2.84, 0.46, 0.67], ["Ge", 0.29, 2.24, -2.15], ["S", -0.85, 3.45, 0.79], ["Ge", -2.35, -2.8, 0.46], ["S", -2.03, 1.93, -2.62], ["Ge", 2.59, 3.13, 0.45], ["Ge", 0.69, -2.66, 3.08], ["Ge", -2.61, 0.14, 3.23], ["Ge", -0.37, 3.01, 3.14], ["Ge", 3.99, -0.38, -1.82], ["Ge", 1.54, -3.58, -2.08]], "+1": [["S", 0.11, -2.39, 0.75], ["Se", 2.58, 0.55, 0.65], ["Se", -0.17, 0.53, 2.68], ["Se", 1.45, -0.98, -2.16], ["Ge", -1.85, -0.36, -2.15], ["Ge", 0.24, 2.25, -2.02], ["Se", -2.91, 0.52, 0.74], ["Ge", -2.24, -2.77, 0.52], ["S", -0.92, 3.5, 0.88], ["S", -2.08, 1.97, -2.55], ["Ge", 2.57, 3.1, 0.5], ["Ge", 0.6, -2.64, 3.15], ["Ge", -2.62, 0.16, 3.29], ["Ge", 1.51, -3.58, -1.96], ["Ge", 3.99, -0.41, -1.82], ["Ge", -0.41, 3.01, 3.21]], "0": [["S", -0.11, -2.37, 0.9], ["Se", 2.43, 0.6, 0.89], ["Se", 1.28, -1.0, -2.12], ["Se", -0.59, 0.59, 2.65], ["Ge", -2.15, -0.33, -1.85], ["Ge", -0.05, 2.24, -1.8], ["Ge", -2.49, -2.7, 0.65], ["Se", -3.61, 0.64, 0.98], ["S", -2.38, 2.01, -2.32], ["Ge", 2.32, 3.13, 0.68], ["S", -1.29, 3.6, 1.03], ["Ge", 0.27, -2.55, 3.3], ["Ge", 1.27, -3.57, -1.83], ["Ge", 3.81, -0.47, -1.79], ["Ge", 3.37, -2.62, 0.74], ["Ge", 2.68, 0.29, 3.43]], "-1": [["S", -0.12, -2.37, 0.9], ["Se", 2.41, 0.61, 0.92], ["Se", 1.3, -1.01, -2.1], ["Ge", -2.03, -0.21, -1.73], ["Ge", -0.15, 2.09, -1.71], ["Se", -0.64, 0.61, 2.65], ["Ge", -2.47, -2.65, 0.58], ["Se", -3.68, 0.7, 1.0], ["Ge", 2.27, 3.11, 0.66], ["S", -2.48, 2.11, -2.23], ["S", -1.36, 3.62, 1.04], ["Ge", 0.23, -2.55, 3.31], ["Ge", 1.25, -3.57, -1.84], ["Ge", 3.31, -2.59, 0.76], ["Ge", 3.85, -0.49, -1.84], ["Ge", 2.63, 0.31, 3.46]], "-2": [["S", -0.21, -2.36, 0.87], ["Ge", -1.97, -0.12, -1.62], ["Ge", -0.27, 2.05, -1.59], ["Se", 1.3, -1.0, -2.04], ["Se", 2.37, 0.65, 0.95], ["Se", -0.69, 0.64, 2.62], ["Ge", -2.58, -2.6, 0.6], ["Ge", 2.21, 3.15, 0.65], ["Se", -3.78, 0.75, 1.01], ["S", -2.54, 2.15, -2.24], ["S", -1.43, 3.68, 1.04], ["Ge", 0.14, -2.5, 3.28], ["Ge", 1.19, -3.54, -1.85], ["Ge", 3.23, -2.53, 0.76], ["Ge", 3.86, -0.5, -1.86], ["Ge", 2.56, 0.38, 3.49]]}}}, "notes": {"on all the methods": ["Charges from +3 to −3 were calculated, in a supercell of 64 atoms whose images lie 11.8 Å apart. There, at one mean-value k-point, away from Γ, VASP relaxed 164 defect structures with PBEsol, and then, with r²SCAN+rVV10, the best at each charge that the defect held. A relaxation stops, often at its first step in the second functional, once it is predicted to gain under 4 meV more in the first or 8 meV in the second (16 after its first step), and that gain is counted. One that runs out of steps may have up to 50 meV left. The size correction (after Kumagai and Oba) uses a static permittivity of 17 to 22 by axis. Of the structures in PBEsol, 60 began from random distortions on the reported site, at charges of +3, +2, +1, 0, −1, −2 and −3, and two of these came to no usable end. Where PBEsol left other forms near the best there, the lowest few were relaxed in r²SCAN+rVV10 too. Last, six in PBEsol began from the best structure of a nearby charge. That stage found no clearly lower state that is counted. Since the first supercell's size can decide between close structures, one more of them, at a charge of +2, was relaxed in r²SCAN+rVV10 in a larger one too. No clearly lower state came of that. Each of three sites of Ge had its own search through the charges. The numbers here are for the site Ge2, on which the defect costs least in r²SCAN+rVV10, to within 0.05 eV, at a charge of 0. Of the four sites that Ge has, only three were calculated.", "The levels on the other sites are only for information, and are from r²SCAN+rVV10's energies in the first supercell, counted from HSE06's valence-band top. On Ge3 it costs 0.13 eV more in mid-gap, and has (+1/0) at 0.47 eV; (0/−1) at 1.12 eV; (−1/−2) at 1.30 eV. On Ge1 it costs 0.27 eV more in mid-gap, and has (+2/+1) at 0.04 eV; (+1/0) at 0.59 eV.", "Only the nearest neighbours are listed, so longer bonds may be left out.", "An element's sites are numbered in the order in which the structure lists them.", "Every value leaves out spin–orbit coupling, which in r²SCAN+rVV10 hardly changes the host's gap.", "The host was relaxed with its symmetry kept. On a coarser k-mesh that both codes took, VASP's gap with the supercell's PAW files differs from our DFT code's in HSE06 by −0.006 eV (−0.4%), and in DD-RSH-CAM by +0.026 eV (+1.8%).", "DD-RSH-CAM's share of exact exchange comes from the electronic permittivity in r²SCAN, and wasn't made self-consistent. Fitted to the screening in the random-phase approximation on r²SCAN's bands, its inverse range is 1.24 Å⁻¹.", "The search can still miss a lower structure. In 91 settled defects of a random sample, twelve further random starting structures at each charge that they held lowered the least energy at some Fermi level by over 0.1 eV in 11, in r²SCAN's first supercell. The median of those falls was 0.4 eV (17% of the gap), and the largest 1.9 eV. Counting unstable charges too, 27 of 424 states fell by over 0.1 eV. This record's values include no such further random structures.", "To scale any error here, 0.1 eV is 6.9% of this crystal's gap in HSE06. The tests and other runs of ours that the methods' notes cite mostly used earlier builds of the programs."], "on r²SCAN+rVV10": ["Aligned by the mean electrostatic potential, HSE06's valence-band top lies 0.16 eV below r²SCAN+rVV10's, and its conduction-band bottom 0.19 eV above r²SCAN+rVV10's, whose gap is 1.10 eV with the supercell's settings. Unless it is said below, a deep level stays put while those edges move, so its depth changes by that edge's shift.", "With r²SCAN+rVV10, VASP also relaxed the states that are stable or nearly so in a larger supercell, of 144 atoms whose images lie 15.6 Å apart, and corrected them likewise. That changed their energies by −0.12 eV at +3, −0.09 eV at +2, −0.08 eV at +1, −0.09 eV at 0, −0.12 eV at −1, −0.15 eV at −2 and −0.19 eV at −3. In that cell they and the perfect crystal were last relaxed with four k-points in place of one, which by itself changed their energies by up to 0.06 eV. The results include those changes, while the structures and the relaxation that follows a capture are the first cell's. Any other charge takes the change of the nearest one that was repeated. Counting from the valence-band top, the first cell alone gave (+2/+1) at 0.08 eV; (+1/0) at 0.56 eV; (0/−1) at 1.14 eV; (−1/−2) at 1.40 eV.", "At a charge of +2, with one unpaired electron and 80% of the atoms' spin on one Nb, it has 1 S at 2.39 Å, 4 Se at 2.70 to 2.95 Å and 1 Ge at 2.89 Å, where Ge had 1 S at 2.44 Å and 2 Se at 2.57 Å, and lies 0.5 Å off the site. At a charge of +1, with two unpaired electrons and 82% of the atoms' spin on one Nb, it has 1 S at 2.51 Å, 4 Se at 2.72 to 3.05 Å and 2 Ge at 2.86 to 3.03 Å, where Ge had 1 S at 2.44 Å and 2 Se at 2.57 Å, and lies 0.5 Å off the site. At a charge of 0, with three unpaired electrons and 79% of the atoms' spin on one Nb, it has 1 S at 2.54 Å, 3 Se at 2.66 to 2.78 Å and 2 Ge at 2.87 Å, where Ge had 1 S at 2.44 Å and 2 Se at 2.57 Å, and lies 0.8 Å off the site. At a charge of −1, with two unpaired electrons and 79% of the atoms' spin on one Nb, it has 1 S at 2.54 Å, 3 Se at 2.65 to 2.79 Å and 2 Ge at 2.67 to 2.71 Å, where Ge had 1 S at 2.44 Å and 2 Se at 2.57 Å, and lies 0.8 Å off the site. At a charge of −2, with one unpaired electron and 76% of the atoms' spin on one Nb, it has 1 S at 2.53 Å, 2 Ge at 2.56 to 2.61 Å and 3 Se at 2.62 to 2.78 Å, where Ge had 1 S at 2.44 Å and 2 Se at 2.57 Å, and lies 0.8 Å off the site.", "These energies put the crystal 31 meV per atom above its competing phases of other formulas, so it is taken as level with them, which narrows the chemical potentials' range or fixes them.", "At a charge of +1 the defect can capture an electron from the conduction-band bottom, which frees 0.91 eV. The atoms then move, by 8.6 amu^½ Å in mass-weighted distance, and give 0.49 eV to phonons, so the emission peaks at 0.42 eV. Of that relaxation, 0.05 eV is the correction for the cell's size, mostly for the ions' polarisation beyond it. The motion and its forces are only those within the cell. The two states' parabolas cross 0.09 eV up, which is the classical barrier to capture without light. Any error in HSE06's gap passes into these energies. With the atoms held, the captured electron's level lies near its band as the supercell's own run has that, which needn't be at the edge from which these energies count. So it may be mixed with that band's states, which would weaken the forces, and the phonons' energy, the Huang–Rhys factor and any emission's width aren't settled. This isn't the light of a transition within Nb's own d or f shells, which wasn't calculated. In our tests of an earlier version of this method in GaN, emission peaks were 0.15 to 0.9 eV too low, or 4 to 26% of its gap.", "Where Nb has a partly filled d or f shell, its levels are less sure, since r²SCAN misplaces such a shell. That near the valence-band top, and at so high a charge, (+2/+1) may not lie in the gap at all, given the error of the correction for the cell's size. That near the conduction-band bottom, and at so high a charge, (−1/−2) may not lie in the gap at all, given the error of the correction for the cell's size.", "At a charge of +3 and −3, where it isn't stable, the last carriers may be the band's own, which only so small a cell holds near the defect. The level (+2/+1) lies inside r²SCAN's own valence band, and would leave the gap if it moved with that edge to HSE06's. The level (−1/−2) lies inside r²SCAN's own conduction band, and would leave the gap if it moved with that edge to HSE06's. The charge −1 is stable by only 0.12 eV, which is within this method's error, so it may not be stable at all.", "The chemical potentials rest on energies at 0 K in r²SCAN+rVV10, by our DFT code, of the elements, the host and any competing phases, each relaxed within its symmetry and searched for lower magnetic states in small cells. Those phases were picked from lists of known and predicted crystals by earlier calculations and learned potentials' estimates, so one may have been missed. Unmeasured cells that seem to be only the host with a little of the guest weren't counted."], "on HSE06": ["Our DFT code then relaxed the perfect cell and eight of the defect's structures in HSE06, on the same lattice but without dispersion forces. The perfect cell's atoms moved by up to 0.02 Å, which gained 0.02 eV, and the defect's structures were given the same moves beforehand. The valence-band top and the gap of 1.47 eV are HSE06's by our DFT code for the crystal's own cell, whose atoms were relaxed likewise, but on a k-mesh and with its symmetry kept. That widened the gap by 0.01 eV.", "At each structure's end our DFT code searched for a lower electronic state, with the net spin free. The atoms were held in that search, so it can miss a state that is lower only once they have moved. For the states that count it found none more than 0.03 eV lower.", "With r²SCAN+rVV10, VASP also relaxed the states that are stable or nearly so in a larger supercell, of 144 atoms whose images lie 15.6 Å apart, and corrected them likewise. That changed their energies by −0.12 eV at +3, −0.09 eV at +2, −0.08 eV at +1, −0.09 eV at 0, −0.12 eV at −1, −0.15 eV at −2 and −0.19 eV at −3. In that cell they and the perfect crystal were last relaxed with four k-points in place of one, which by itself changed their energies by up to 0.06 eV. HSE06 wasn't run in that cell, and its energies at those charges are given the same changes. Any other charge takes the change of the nearest one that was repeated.", "As the Fermi level rises through the gap, the defect's charge goes from +2 to +1, then 0, then −1. (+2/+1) lies 0.05 eV above the valence-band top and 1.42 eV below the conduction-band bottom. (+1/0) lies 0.58 eV above the valence-band top and 0.88 eV below the conduction-band bottom. (0/−1) lies 1.26 eV above the valence-band top and 0.21 eV below the conduction-band bottom.", "Counting from the valence-band top, the study from r²SCAN+rVV10's energies, in HSE06's gap of 1.46 eV on r²SCAN's structure, has (+2/+1) at 0.09 eV; (+1/0) at 0.55 eV; (0/−1) at 1.12 eV; (−1/−2) at 1.36 eV.", "At a charge of +2, with one unpaired electron and 79% of the atoms' spin on one Nb, it has 1 S at 2.38 Å, 4 Se at 2.65 to 2.93 Å and 1 Ge at 2.88 Å, where Ge had 1 S at 2.44 Å and 2 Se at 2.56 Å, and lies 0.5 Å off the site. At a charge of +1, with two unpaired electrons and 78% of the atoms' spin on one Nb, it has 1 S at 2.50 Å, 4 Se at 2.69 to 3.05 Å and 2 Ge at 2.88 to 3.05 Å, where Ge had 1 S at 2.44 Å and 2 Se at 2.56 Å, and lies 0.5 Å off the site. At a charge of 0, with three unpaired electrons and 70% of the atoms' spin on one Nb, it has 1 S at 2.53 Å, 3 Se at 2.64 to 2.76 Å and 2 Ge at 2.87 Å, where Ge had 1 S at 2.44 Å and 2 Se at 2.56 Å, and lies 0.7 Å off the site. At a charge of −1, with two unpaired electrons and 75% of the atoms' spin on one Nb, it has 1 S at 2.53 Å, 3 Se at 2.64 to 2.77 Å and 2 Ge at 2.68 to 2.70 Å, where Ge had 1 S at 2.44 Å and 2 Se at 2.56 Å, and lies 0.8 Å off the site.", "The defect's own relaxation in HSE06 gained 0.05 eV at +3, 0.04 eV at +2, 0.01 eV at +1, 0.03 eV at 0, 0.01 eV at −1, 0.02 eV at −2 and 0.02 eV at −3.", "At a charge of +1 the defect can capture an electron from the conduction-band bottom, which frees 0.88 eV. The atoms then move, by 8.5 amu^½ Å in mass-weighted distance, and give 0.57 eV to phonons, so the emission peaks at 0.31 eV. Of that relaxation, 0.05 eV is the correction for the cell's size, mostly for the ions' polarisation beyond it. The motion and its forces are only those within the cell. The two states' parabolas cross 0.04 eV up, which is the classical barrier to capture without light. Any error in HSE06's gap passes into these energies. With the atoms held, the captured electron's level lies near its band as the supercell's own run has that, which needn't be at the edge from which these energies count. So it may be mixed with that band's states, which would weaken the forces, and the phonons' energy, the Huang–Rhys factor and any emission's width aren't settled. This isn't the light of a transition within Nb's own d or f shells, which wasn't calculated. By these energies so much of what the capture frees goes to phonons that it would hardly give light, so its peak is only for information. This hybrid's light, as it's calculated here, wasn't checked against measurement.", "Where Nb has a partly filled d or f shell, its levels are less sure, since its starting structures and spins come from semilocal functionals, and a hybrid too can misplace such a shell. That near the valence-band top, and at so high a charge, (+2/+1) may not lie in the gap at all, given the error of the correction for the cell's size."], "on DD-RSH-CAM": ["Our DFT code then relaxed the perfect cell and eight of the defect's structures in DD-RSH-CAM, on the same lattice but without dispersion forces. The perfect cell's atoms moved by up to 0.02 Å, which gained 0.01 eV, and the defect's structures were given the same moves beforehand. The valence-band top and the gap of 1.41 eV are DD-RSH-CAM's by our DFT code for the crystal's own cell, whose atoms were relaxed likewise, but on a k-mesh and with its symmetry kept. That hardly changed the gap. DD-RSH-CAM's share of exact exchange falls from 100% at short range to 8% at long range, which is the inverse of the crystal's electronic permittivity, and is half way between at 0.4 Å.", "At each structure's end our DFT code searched for a lower electronic state, with the net spin free. The atoms were held in that search, so it can miss a state that is lower only once they have moved. For the states that count it found none more than 0.03 eV lower.", "With r²SCAN+rVV10, VASP also relaxed the states that are stable or nearly so in a larger supercell, of 144 atoms whose images lie 15.6 Å apart, and corrected them likewise. That changed their energies by −0.12 eV at +3, −0.09 eV at +2, −0.08 eV at +1, −0.09 eV at 0, −0.12 eV at −1, −0.15 eV at −2 and −0.19 eV at −3. In that cell they and the perfect crystal were last relaxed with four k-points in place of one, which by itself changed their energies by up to 0.06 eV. DD-RSH-CAM wasn't run in that cell, and its energies at those charges are given the same changes. Any other charge takes the change of the nearest one that was repeated.", "As the Fermi level rises through the gap, the defect's charge goes from +2 to +1, then 0, then −1. (+2/+1) lies 0.02 eV above the valence-band top and 1.39 eV below the conduction-band bottom. (+1/0) lies 0.57 eV above the valence-band top and 0.84 eV below the conduction-band bottom. (0/−1) lies 1.24 eV above the valence-band top and 0.17 eV below the conduction-band bottom.", "Counting from the valence-band top, the study from r²SCAN+rVV10's energies, in HSE06's gap of 1.5 eV, has (+2/+1) at 0.09 eV; (+1/0) at 0.55 eV; (0/−1) at 1.12 eV; (−1/−2) at 1.36 eV. That puts (+2/+1) 1.36 eV, (+1/0) 0.91 eV, (0/−1) 0.33 eV and (−1/−2) 0.10 eV below HSE06's conduction-band bottom.", "At a charge of +2, with one unpaired electron and 80% of the atoms' spin on one Nb, it has 1 S at 2.38 Å, 4 Se at 2.65 to 2.93 Å and 1 Ge at 2.89 Å, where Ge had 1 S at 2.44 Å and 2 Se at 2.57 Å, and lies 0.5 Å off the site. At a charge of +1, with two unpaired electrons and 78% of the atoms' spin on one Nb, it has 1 S at 2.49 Å, 4 Se at 2.70 to 3.05 Å and 1 Ge at 2.88 Å, where Ge had 1 S at 2.44 Å and 2 Se at 2.57 Å, and lies 0.5 Å off the site. At a charge of 0, with three unpaired electrons and 70% of the atoms' spin on one Nb, it has 1 S at 2.53 Å, 3 Se at 2.64 to 2.76 Å and 2 Ge at 2.88 Å, where Ge had 1 S at 2.44 Å and 2 Se at 2.57 Å, and lies 0.7 Å off the site. At a charge of −1, with two unpaired electrons and 76% of the atoms' spin on one Nb, it has 1 S at 2.53 Å, 3 Se at 2.63 to 2.77 Å and 2 Ge at 2.71 Å, where Ge had 1 S at 2.44 Å and 2 Se at 2.57 Å, and lies 0.8 Å off the site.", "The defect's own relaxation in DD-RSH-CAM gained 0.05 eV at +3, 0.04 eV at +2, 0.02 eV at +1, 0.03 eV at 0, 0.01 eV at −1, 0.02 eV at −2 and 0.02 eV at −3.", "At a charge of +1 the defect can capture an electron from the conduction-band bottom, which frees 0.84 eV. The atoms then move, by 8.4 amu^½ Å in mass-weighted distance, and give 0.52 eV to phonons, so the emission peaks at 0.32 eV. Of that relaxation, 0.05 eV is the correction for the cell's size, mostly for the ions' polarisation beyond it. The motion and its forces are only those within the cell. The two states' parabolas cross 0.05 eV up, which is the classical barrier to capture without light. Any error in DD-RSH-CAM's gap passes into these energies. With the atoms held, the captured electron's level lies near its band as the supercell's own run has that, which needn't be at the edge from which these energies count. So it may be mixed with that band's states, which would weaken the forces, and the phonons' energy, the Huang–Rhys factor and any emission's width aren't settled. This isn't the light of a transition within Nb's own d or f shells, which wasn't calculated. By these energies so much of what the capture frees goes to phonons that it would hardly give light, so its peak is only for information. This hybrid's light, as it's calculated here, wasn't checked against measurement.", "Where Nb has a partly filled d or f shell, its levels are less sure, since its starting structures and spins come from semilocal functionals, and a hybrid too can misplace such a shell. That near the valence-band top, and at so high a charge, (+2/+1) may not lie in the gap at all, given the error of the correction for the cell's size."]}, "run_times": ["HSE06 single point, with a search for lower states, in our DFT code, 2 runs (64 atoms): 206 to 446 s each on 8 vCPUs (AMD EPYC, Intel Xeon).", "HSE06 relaxation, with a search for lower states, in our DFT code, 9 runs (64 atoms): 131 to 1,574 s each on 8 vCPUs (AMD EPYC, Intel Xeon).", "HSE06 band edges of the host in our DFT code (16 atoms): 18 s on 16 vCPUs (AMD EPYC).", "HSE06 relaxation of the host's own cell in our DFT code (16 atoms): 236 s on 8 vCPUs (Intel Xeon).", "HSE06 band edges of the host in our DFT code (16 atoms): 35 s on 8 vCPUs (AMD EPYC).", "DD-RSH-CAM single point, with a search for lower states, in our DFT code, 2 runs (64 atoms): 311 to 383 s each on 8 vCPUs (AMD EPYC).", "DD-RSH-CAM relaxation, with a search for lower states, in our DFT code, 9 runs (64 atoms): 286 to 1,656 s each on 8 vCPUs (AMD EPYC, Intel Xeon).", "DD-RSH-CAM band edges of the host in our DFT code (16 atoms): 32 s on 16 vCPUs (AMD EPYC).", "DD-RSH-CAM relaxation of the host's own cell in our DFT code (16 atoms): 495 s on 8 vCPUs (Intel Xeon).", "DD-RSH-CAM band edges of the host in our DFT code (16 atoms): 177 s on 8 vCPUs (Intel Xeon).", "HSE06 single point of a reference in our DFT code, 2 runs (1 to 2 atoms): 16 to 20 s each on 8 vCPUs (AMD EPYC).", "r²SCAN+rVV10 single point, with a search for lower states, in our DFT code, 6 runs (64 atoms): 96 to 462 s each on 8 vCPUs (AMD EPYC, Intel Xeon).", "r²SCAN+rVV10 single point of a reference in our DFT code, 2 runs (1 to 2 atoms): 3 s each on 8 vCPUs (AMD EPYC)."]}